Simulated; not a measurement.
{"subject": "Segregation of Zn in place of Si to the coincidence interface of Si-terminated CoSi2(111) with Ta-terminated WC-type TaN(0001)", "series": ["Guests in place of Si at the coincidence interface of Si-terminated CoSi2(111) with Ta-terminated WC-type TaN(0001), in which the guest changes", "Zn in place of Si at the interfaces of CoSi2 (fluorite), in which the other material or the faces that meet changes"], "method": "Plane-wave PAW r²SCAN, at a cutoff of 510 eV, with no spin–orbit coupling, zero-point energy or entropy. The periodic cell has 189 sites and one guest for every 0.86 nm² of the interface, 9.9 Å from its images. Its size is fixed, and its second interface, whose atoms are held, is 15.5 Å away across the CoSi2. The learned potential PET-MAD proposed forms at the interface from 78 starts. r²SCAN relaxed 11 of those forms, mostly the likeliest to be lowest. The perfect crystal, in a cell of 96 sites, was searched likewise. Throughout, the perfect crystal included, the guest replaces one Si atom. It may prefer another sort of site, which isn't compared here. A guest beside a vacancy wasn't tried, and a large one may lie lower there. Nor was it tried on the sites of the TaN or inside that, where it may lie lower. Relaxations ran to 0.015 eV/Å, looser than the program's default, on 4 k-points with a Gaussian smearing of 0.25 eV. Each energy is a single point on 24 k-points, at a smearing of 0.15 eV, with a search for lower electronic states, extrapolated to no smearing. In those the program solves a few k-points and interpolates to the rest, which isn't its default, and the search's trials take a coarser mesh. The other cells' meshes are about as dense. The other methods are such single points on r²SCAN's lowest structures, scaled to their own volume of CoSi2: PBEsol (480 eV, lengths × 0.9993) and RPBE (480 eV, lengths × 1.0144). Neighbours are an element's atoms up to 1.25 times as far as its nearest. A segregation energy is a form's energy less that of the guest's lowest form in the perfect crystal, so a negative one means that the interface binds it. Whether the guest would dissolve or precipitate isn't tested.", "known_errors": "In our tests on 6 cases at interfaces, twice the area moved the lowest segregation energy by 0.04 eV on average (8% of the mean size, and at most 0.11 eV), and the change in the work of separation by 0.07 eV on average (8% of the mean size, and at most 0.18 eV). Harder searches on other potentials found a form over 0.05 eV lower, in the bulk or at the interface, in none of 20 random cases, and on the faces in 4 of 20. None of those tests had a compound wire or SiO2. ", "lab_check": "Too few measurements could be compared to pass or fail our segregation energies at interfaces. Against the only one, a loosely measured enthalpy at Al's interface with Al₂O₃, r²SCAN bound the guest too weakly, by 57% of the measured size.", "clean_interface": {"method": "r²SCAN", "surface_cells_of_wire_and_partner": [7, 12], "angle_between_their_shortest_lattice_vectors_deg": 10.9, "wire_strain_percent": 0, "partner_principal_strains_percent": [-2.2, -2.2], "wire_thickness_A": 15.5, "partner_thickness_A": 11.0, "wire_atoms_in_a_full_layer": 21, "wire_atoms_added_at_the_interface": 0, "wires_outer_layers": [{"atoms": 21, "spacing_from_the_partners_first_layer_A": 2.78}], "pairs_across_the_interface": {"Co-N": {"shortest_A": 3.96}, "Co-Ta": {"shortest_A": 2.75, "within_3.55_A": {"pairs_per_nm2": 21.0, "mean_A": 3.06}}, "Si-N": {"shortest_A": 3.57}, "Si-Ta": {"shortest_A": 2.42, "within_3.37_A": {"pairs_per_nm2": 25.7, "mean_A": 2.79}}}, "a_layer_of_the_wire": "It has 3 planes, over which its values are means. The outermost plane is 2.15 Å from the partner's first layer.", "work_of_separation_J_m2": 3.88, "work_of_parting_one_layer_within_the_wire_J_m2": 2.96, "found_by": "learned potentials' searches over translations and the number of the wire's formula units, with the lowest forms relaxed in r²SCAN. The orientation and termination were chosen, and the interface was kept sharp."}, "in_the_perfect_crystal": [{"form": "in place of Si", "r²SCAN": {"site_without_the_guest": {"neighbours": "4 Co at a mean 2.30 Å and 6 Si at a mean 2.66 Å", "Voronoi_volume_A3": 13.5}, "guest_to_neighbours_A": {"Co": [2.37, 2.37, 2.37, 2.37], "Si": [2.66, 2.67, 2.67, 2.67, 2.67, 2.67]}, "guest_Voronoi_volume_A3": 14.1, "largest_move_of_the_host_A": 0.07, "guest_Bader_charge_e": 0.36}}], "at_the_interface": [{"form": "in place of Si, 2.4 Å from the plane", "such_places_per_nm2": 1.17, "r²SCAN": {"site_without_the_guest": {"neighbours": "4 Co at a mean 2.32 Å and 6 Si at a mean 2.68 Å", "Voronoi_volume_A3": 13.5}, "guest_to_neighbours_A": {"Co": [2.4, 2.44, 2.49, 2.49], "Si": [2.57, 2.61, 2.64, 2.65, 2.7, 2.76]}, "guest_Voronoi_volume_A3": 14.2, "largest_move_of_the_host_A": 0.22, "guest_Bader_charge_e": 0.34, "segregation_energy_eV": -0.58}}, {"form": "in place of Si, 2.5 Å from the plane", "such_places_per_nm2": 1.17, "r²SCAN": {"site_without_the_guest": {"neighbours": "4 Co at a mean 2.36 Å and 6 Si at a mean 2.60 Å", "Voronoi_volume_A3": 13.1}, "guest_to_neighbours_A": {"Co": [2.36, 2.36, 2.58, 2.59], "Si": [2.39, 2.54, 2.55, 2.57, 2.61, 2.84]}, "guest_Voronoi_volume_A3": 13.6, "largest_move_of_the_host_A": 0.2, "guest_Bader_charge_e": 0.31, "segregation_energy_eV": -0.52}}, {"form": "in place of Si, 2.4 Å from the plane", "such_places_per_nm2": 1.17, "r²SCAN": {"site_without_the_guest": {"neighbours": "4 Co at a mean 2.33 Å and 6 Si at a mean 2.60 Å", "Voronoi_volume_A3": 12.9}, "guest_to_neighbours_A": {"Co": [2.37, 2.47, 2.49, 2.5], "Si": [2.52, 2.57, 2.58, 2.59, 2.6, 2.61]}, "guest_Voronoi_volume_A3": 13.4, "largest_move_of_the_host_A": 0.21, "guest_Bader_charge_e": 0.3, "segregation_energy_eV": -0.48}}, {"form": "in place of Si, 2.5 Å from the plane", "such_places_per_nm2": 1.17, "r²SCAN": {"site_without_the_guest": {"neighbours": "4 Co at a mean 2.34 Å and 6 Si at a mean 2.61 Å", "Voronoi_volume_A3": 13.1}, "guest_to_neighbours_A": {"Co": [2.35, 2.38, 2.51, 2.61], "Si": [2.37, 2.56, 2.56, 2.63, 2.69, 2.74]}, "guest_Voronoi_volume_A3": 13.6, "largest_move_of_the_host_A": 0.19, "guest_Bader_charge_e": 0.31, "segregation_energy_eV": -0.46}}, {"form": "in place of Si, 2.5 Å from the plane", "such_places_per_nm2": 1.17, "r²SCAN": {"site_without_the_guest": {"neighbours": "4 Co at a mean 2.35 Å and 6 Si at a mean 2.60 Å", "Voronoi_volume_A3": 13.1}, "guest_to_neighbours_A": {"Co": [2.36, 2.38, 2.52, 2.55], "Si": [2.43, 2.54, 2.58, 2.6, 2.62, 2.74]}, "guest_Voronoi_volume_A3": 13.6, "largest_move_of_the_host_A": 0.13, "guest_Bader_charge_e": 0.32, "segregation_energy_eV": -0.42}}, {"form": "in place of Si, 2.5 Å from the plane", "such_places_per_nm2": 1.17, "r²SCAN": {"site_without_the_guest": {"neighbours": "4 Co at a mean 2.32 Å and 6 Si at a mean 2.62 Å", "Voronoi_volume_A3": 13.1}, "guest_to_neighbours_A": {"Co": [2.37, 2.38, 2.55, 2.56], "Si": [2.4, 2.57, 2.6, 2.62, 2.66, 2.71]}, "guest_Voronoi_volume_A3": 13.6, "largest_move_of_the_host_A": 0.53, "guest_Bader_charge_e": 0.3, "segregation_energy_eV": -0.41}}, {"form": "in place of Si, 1.1 Å from the plane (the tightest site)", "such_places_per_nm2": 1.17, "r²SCAN": {"site_without_the_guest": {"neighbours": "3 Co at a mean 2.20 Å, 3 Si at a mean 2.57 Å and 3 Ta at a mean 2.72 Å", "Voronoi_volume_A3": 12.6}, "guest_to_neighbours_A": {"Co": [2.27, 2.31, 2.34], "Si": [2.46, 2.53, 2.59], "Ta": [2.56, 2.84, 2.89]}, "guest_Voronoi_volume_A3": 13.2, "largest_move_of_the_host_A": 0.18, "guest_Bader_charge_e": -0.16, "segregation_energy_eV": -0.14}}, {"form": "in place of Si, 1.0 Å from the plane (the roomiest site)", "such_places_per_nm2": 1.17, "r²SCAN": {"site_without_the_guest": {"neighbours": "3 Co at a mean 2.28 Å, 3 Si at a mean 2.64 Å and 3 Ta at a mean 2.70 Å", "Voronoi_volume_A3": 14.0}, "guest_to_neighbours_A": {"Co": [2.32, 2.38, 2.42], "Si": [2.53, 2.65, 2.7], "Ta": [2.57, 2.77, 2.79]}, "guest_Voronoi_volume_A3": 14.5, "largest_move_of_the_host_A": 0.12, "guest_Bader_charge_e": -0.12, "segregation_energy_eV": 0.35}}], "lowest_form": {"segregation_energy_eV": {"r²SCAN": -0.58, "PBEsol": -0.55, "RPBE": -0.53}, "agreement": "The methods agree on the sign. In r²SCAN, PBEsol and RPBE the interface binds the guest. They span 0.05 eV, or 9% of the largest."}, "structure": {"about": "The lowest form at the interface, relaxed in r²SCAN, in Å, from the guest outwards. The interface is normal to z.", "cell": [[9.396, 3.255, 0.0], [-7.517, 6.51, 0.0], [-0.164, 0.915, 26.537]], "atoms": "Zn 0.00 0.00 0.00; Co 0.01 -0.04 -2.40; Co -1.83 -1.23 1.05; Co 1.98 -1.05 1.07; Co -0.13 2.18 1.19; Si 1.93 1.23 1.18; Si 0.00 2.11 -1.54; Si -1.83 -1.12 -1.53; Si 1.87 -1.10 -1.52; Si 0.10 -2.34 1.33; Si -2.15 1.01 1.39; Si -3.71 -0.08 -0.16; Si -1.88 3.20 -0.07; Si 1.84 3.25 -0.09; Si 3.75 -0.05 -0.09; Si 1.86 -3.26 -0.08; Ta -0.14 -1.27 3.54; Si -1.90 -3.28 -0.05; Si 1.89 1.03 -3.14; Si -1.85 1.06 -3.16; Si -0.02 -2.20 -3.13; Ta -1.03 1.40 3.58; Ta 1.69 0.81 3.56; Co -3.79 2.11 0.44; Co 1.86 3.21 -2.33; Co -1.84 3.24 -2.33; Co 3.79 2.17 0.58; Co 1.85 -3.28 -2.33; Co -3.71 -0.07 -2.41; Co 3.76 -0.07 -2.35; Co -1.88 -3.30 -2.31; Si -3.77 -2.10 1.31; Co -0.07 -4.45 0.85; Si -0.12 4.36 1.30; Ta -2.94 -0.76 3.47; Si 3.78 2.13 -1.67; Si -3.75 2.12 -1.76; Si -0.01 -4.39 -1.57; Si 0.01 -0.05 -4.67; Si 3.79 -2.38 1.37; Ta 2.63 -1.87 3.55; Ta 0.88 3.52 3.49; N 0.17 0.31 5.04; Ta -2.00 -3.48 3.27; Si 0.02 4.32 -3.14; Si 3.76 -2.22 -3.13; Si -3.75 -2.24 -3.14; Ta 0.80 -4.06 3.45; Ta -3.88 1.94 3.39; N -1.72 -1.87 4.91; N 1.09 -2.42 4.97; N -2.65 0.85 4.94; Ta 4.52 0.27 3.44; Co 5.58 -1.05 0.94; Si -5.56 1.11 1.35; N 2.99 -0.26 5.00; Co 1.90 1.03 -5.43; Co -1.87 1.04 -5.44; N -0.74 3.03 4.96; Co 0.01 -2.22 -5.43; N 2.07 2.46 4.99; Si 5.63 -1.12 -1.52; Si -1.87 3.21 -4.65; Si 1.89 3.20 -4.65; Si 3.77 -0.05 -4.66; Si -1.87 -3.30 -4.64; Si -3.75 -0.05 -4.70; Si 1.88 -3.30 -4.66; Si -5.64 1.04 -3.13; Si 0.02 2.12 -6.18; Ta -0.15 -1.34 6.41; Si -1.87 -1.14 -6.21; Si 1.89 -1.14 -6.21; Ta -1.08 1.39 6.42; Ta 1.75 0.84 6.43; Ta -5.77 -0.31 3.48; N -0.76 -4.58 4.89; N -4.52 -1.35 4.94; Co 0.01 4.30 -5.43; Ta 5.53 -2.40 3.41; Co -3.75 -2.22 -5.43; N 3.95 -2.95 4.92; Co 3.77 -2.23 -5.42; Ta -2.96 -0.79 6.38; Ta 2.68 -1.88 6.40; Ta 0.81 3.56 6.39; N -5.46 1.37 4.91; Ta -2.02 -3.50 6.34; Si -3.76 2.12 -6.19; Si 3.77 2.12 -6.21; Si 0.01 -4.39 -6.21; N 5.82 -0.79 4.87; Ta -3.90 1.92 6.37; Ta 4.56 0.29 6.38; N 0.18 0.30 7.86; Co -5.64 1.04 -5.42; Si -1.86 1.02 -7.72; Si 1.92 1.01 -7.72; Si 0.01 -2.23 -7.73; N -1.71 -1.88 7.83; N 1.11 -2.43 7.84; N -2.65 0.84 7.84; N 3.00 -0.25 7.85; N -0.76 3.02 7.85; Si 5.65 -1.13 -6.19; N 2.06 2.47 7.87; Ta -5.77 -0.25 6.40; Co 0.05 2.10 -8.49; Ta 5.51 -2.41 6.37; Co -1.86 -1.14 -8.53; Co 1.89 -1.15 -8.53; Si -3.74 -2.20 -7.72; Si 3.76 -2.23 -7.71; N -4.53 -1.33 7.85; Si 0.03 -0.06 -9.30; N -3.58 3.55 7.84; Ta -0.14 -1.33 9.28; Ta -1.08 1.39 9.29; Ta 1.75 0.84 9.31; Co -3.78 2.09 -8.50; Co 3.78 2.11 -8.53; Ta -6.72 2.46 6.38; Co 0.01 -4.39 -8.53; Si -5.65 1.02 -7.71; N -5.46 1.38 7.85; N 5.81 -0.79 7.83; Ta -2.96 -0.78 9.30; Si -1.86 3.20 -9.09; Ta 2.68 -1.88 9.29; Ta 0.80 3.55 9.31; Si 1.91 3.20 -9.29; Si -3.74 -0.06 -9.29; Si 3.77 -0.06 -9.29; Si -1.87 -3.30 -9.30; Si 1.89 -3.32 -9.30; Ta -2.02 -3.50 9.27; Co 5.65 -1.10 -8.49; Ta -3.90 1.93 9.30; Ta -2.02 4.10 9.30; Ta 4.56 0.30 9.31; N 0.19 0.29 10.71; Si 0.05 2.10 -10.74; N -1.71 -1.85 10.69; Si -1.87 -1.11 -10.78; Ta -5.78 -0.24 9.35; Si 1.94 -1.16 -10.77; Si 7.54 -2.22 -7.72; N 1.10 -2.43 10.70; N -2.64 0.87 10.73; N 3.01 -0.26 10.73; N -0.76 3.03 10.75; N 2.06 2.46 10.80; N -8.29 1.93 7.83; Si -3.76 2.08 -10.75; Si 3.78 2.11 -10.78; Si -0.01 -4.43 -10.78; Ta -6.72 2.46 9.29; Co 0.03 -0.07 -11.77; N -4.52 -1.32 10.79; N -3.58 3.54 10.74; Co -1.86 3.19 -11.28; Si 0.02 -2.23 -11.87; N -5.47 1.38 10.79; Si 5.65 -1.12 -10.75; N 5.80 -0.79 10.74; Ta -1.00 1.39 12.15; Ta -0.14 -1.33 12.20; Co 3.69 -0.05 -11.71; Co -3.70 -0.15 -11.72; Co 1.95 3.26 -11.71; Ta 1.75 0.80 12.21; Si 1.87 1.15 -12.18; Co -1.86 -3.31 -11.79; Co 1.89 -3.32 -11.79; Si -1.90 1.18 -12.21; Ta -2.93 -0.76 12.20; Ta 2.65 -1.95 12.15; Ta 0.82 3.60 12.24; Ta -2.07 -3.43 12.14; Ta -3.87 1.89 12.23; Si -3.83 -2.33 -12.18; Si 3.93 -2.27 -12.21; Ta 4.51 0.29 12.24; Ta -2.02 4.10 12.29; Si -5.49 0.99 -12.18; N -8.31 1.93 10.72; Ta -5.78 -0.24 12.45; Ta -6.76 2.48 12.20; Si 7.42 -2.35 -12.21"}, "run_times": ["relaxations with the learned potential PET-MAD, which propose the guest's sites, 2 runs (96 to 189 atoms): 80 to 701 s each on 16 vCPUs (AMD EPYC).", "r²SCAN relaxation, 17 runs (96 to 189 atoms): 70 to 1,792 s each on 8 vCPUs (AMD EPYC, AMD EPYC 9755, Intel Xeon).", "r²SCAN single point, with a search for lower electronic states, in the DFT code, 2 runs (96 atoms): 477 to 528 s each on 8 vCPUs (AMD EPYC).", "PBEsol stresses of the perfect crystal, for its lattice, in the DFT code (3 atoms): 6 s on 16 vCPUs (AMD EPYC).", "PBEsol single point, with a search for lower electronic states, in the DFT code, 2 runs (96 atoms): 226 to 275 s each on 8 vCPUs (AMD EPYC).", "RPBE stresses of the perfect crystal, for its lattice, in the DFT code (3 atoms): 6 s on 16 vCPUs (AMD EPYC).", "RPBE single point, with a search for lower electronic states, in the DFT code, 2 runs (96 atoms): 225 to 265 s each on 8 vCPUs (AMD EPYC, Intel Xeon).", "r²SCAN single point, with a search for lower electronic states, in the DFT code (189 atoms): 69 s on one H200.", "r²SCAN single point, with a search for lower electronic states, in the DFT code, 8 runs (189 atoms): 1,289 to 2,378 s each on 16 vCPUs (AMD EPYC, AMD EPYC 9755, Intel Xeon, Intel Xeon 6975P-C).", "PBEsol single point, with a search for lower electronic states, in the DFT code (189 atoms): 44 s on one H100.", "PBEsol single point, with a search for lower electronic states, in the DFT code (189 atoms): 41 s on one H200.", "RPBE single point, with a search for lower electronic states, in the DFT code (189 atoms): 46 s on one H100.", "RPBE single point, with a search for lower electronic states, in the DFT code (189 atoms): 30 s on one H200."]}